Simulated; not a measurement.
{"film": "amorphous InGaZnO₄", "atoms_in_a_cell": {"In": 24, "Ga": 24, "Zn": 24, "O": 96}, "method": "Plane-wave PAW calculations in our DFT code, on periodic amorphous cells of about 72 metal atoms, which a learned potential quenched and r²SCAN relaxed. The other methods are single points there, and the nuclei are at rest. DD-PBE0 has 1/ε∞ of exact exchange, and HISS is a double range-separated hybrid. DD-RSH-CAM has Thomas and Fermi's range here, counting the d shells, which isn't fitted to ε(q) as the published method's is. In the gaps that share is 0.276 and that range 1.28 Å⁻¹, while for ε∞ DD-PBE0's share is 1.11 over r²SCAN's ε∞ of the cell. The structures are from the one k-point (¼, ¼, ¼), and the levels and masses from a 2×2×2 mesh that includes Γ. Permittivities are by perturbation theory, with the field on a shifted 2×2×2 mesh. The middle of the smooth cutoff is at 540 eV, or 510 in the hybrids and 570 in TASK, and the ageing's trials were at 330.", "film's_making": "The film is modelled by 8 cubic, periodic and stoichiometric cells of 168 atoms, with no surface and no hydrogen of their own. A learned potential cooled each from a melt, at 10 K/ps from 1,900 to 700 K, at no pressure. r²SCAN relaxed the cells to zero pressure, though a cube keeps a shear stress of about 1 GPa, and aged them: it put a vacancy (neutral, and +2) or a proton at each O, or a hydride beside each metal atom, relaxed, undid that and relaxed again, and kept any form that was over 0.04 eV lower with no O–O or metal–metal bond. A wider search can still find lower ones. A sputtered or ALD film isn't made so, and its structure may differ.", "definitions": "The gap is from the highest filled level to the lowest empty one. The former is a localised tail state, so it isn't a Tauc gap. An edge's zero is the electrostatic potential within 0.5 Å of the O nuclei, less the free atom's, as a mean. It depends on the PAW datasets, so only changes between films in one method mean anything. Those aren't band offsets, since the zero moves with O's neighbours, as a core level does. The mass is the mean of three at the conduction band's minimum, with no carriers. The ions' part is harmonic and at fixed strain, and one soft mode can raise it greatly, so a film's is its cells' median. A metal atom is bonded to each O within 2.65 Å for In, 2.4 for Ga and 2.5 for Zn. The number of atoms that a state is spread over is the inverse of the sum of their shares' squares. Bragg strength is the mean of the three largest |⟨exp(ik·r)⟩|², and crystal-like atoms are counted by Steinhardt's q₆, each for the more ordered of the cations and the anions. A cell that passed 0.35 or 25% was dropped.", "known_errors": "In one cell of InGaZnO₄, Γ alone gave gaps within 0.05 eV (1.1%) of this mesh's in r²SCAN, TASK, HSE06, PBE0, DD-RSH-CAM and G₀W₀, and finer meshes raised r²SCAN's ε∞ by 0.4%. G₀W₀'s gap there, at Γ, was 21% wider from HSE06 than from r²SCAN. Before any ageing, eight cells of InGaZnO₄ that were three times as large had mean gaps at Γ 11 ± 4% narrower in r²SCAN and 7 ± 2% in HSE06 than eight of this size (with standard errors). So the gap isn't converged in size, probably since a larger cell holds a deeper tail state. In r²SCAN those cells were 1.3 ± 0.8% denser, and their mean bonds 0.1 to 0.2% longer. For ten cells drawn at random across the films, r²SCAN in VASP (at 600 eV, with its own PAW datasets) gave gaps at Γ 1.2 to 2.7% narrower than our DFT code's, and pressures of 0.8 to 1.1 GPa, which our DFT code's stiffnesses turn into 0.8 to 1.2% more volume. With harder datasets, at 750 eV and Γ alone, one of them had −0.6 GPa.", "lab_check": "Against measured films, r²SCAN's densities of InGaZnO₄, In₂O₃ and Ga₂O₃ were 2.3% off and the peaks of six bond lengths 0.9% (root mean squares), within our bars of 5 and 2%. Ten measured gaps, of eight compositions from In:Ga:Zn 1:0:1 to Ga₂O₃, were compared with the nearest of ours. On average HSE06's were 21% too narrow, which misses our bar of 15%, r²SCAN's 56%, TASK's 25% and those of G₀W₀ on r²SCAN 6%, while HISS's were 8% too wide, DD-PBE0's 9% and DD-RSH-CAM's 34%. A measured gap is an extrapolated onset, which leaves out the tail states that set these. HSE06's changes with composition were off by 18% of the measured changes (0.14 eV), within our bar of 50%. With no bar set, for InGaZnO₄ and Ga₂O₃ the root of DD-PBE0's ε∞ was 3 to 5% under the refractive index at 620 to 980 nm, and that ε∞ with the ions' part was 1 and 10% over the static permittivity. The masses and edges weren't checked.", "cell": 7, "structure_in_r²SCAN": {"cube's_side_Å": 12.855, "positions_Å": ["In 3.918 6.755 6.920", "In 6.814 3.822 10.156", "In 7.837 2.909 6.622", "In 9.894 6.301 4.856", "In 5.534 3.074 3.097", "In 3.301 0.672 3.342", "In 5.314 0.495 5.820", "In 0.070 1.880 4.354", "In 5.108 10.689 8.225", "In 4.391 1.857 8.577", "In 5.140 5.771 1.347", "In 3.075 8.605 9.786", "In 6.065 0.034 10.980", "In 1.133 5.903 9.431", "In 10.053 8.028 9.140", "In 9.558 8.762 12.047", "In 7.952 11.553 0.943", "In 12.683 10.540 9.529", "In 6.215 10.797 3.739", "In 0.625 3.250 11.912", "In 1.364 10.521 2.764", "In 2.869 7.936 0.449", "In 6.978 8.514 6.195", "In 11.703 4.140 1.472", "Ga 0.285 0.441 10.966", "Ga 5.870 0.769 1.140", "Ga 0.065 4.917 4.617", "Ga 3.568 3.935 11.261", "Ga 1.546 10.790 12.601", "Ga 3.286 0.774 12.077", "Ga 7.152 5.642 3.727", "Ga 1.678 7.871 4.304", "Ga 1.877 3.813 6.994", "Ga 11.176 5.482 10.910", "Ga 9.147 9.442 3.462", "Ga 6.672 8.550 1.278", "Ga 10.323 1.034 1.478", "Ga 11.424 2.662 9.218", "Ga 3.020 5.672 3.476", "Ga 0.622 11.720 5.996", "Ga 12.635 8.295 11.788", "Ga 7.957 5.818 7.132", "Ga 8.576 1.069 9.229", "Ga 10.120 12.306 11.453", "Ga 8.235 10.621 9.188", "Ga 5.037 6.747 11.367", "Ga 10.749 10.445 6.806", "Ga 2.016 9.325 7.194", "Zn 0.716 0.455 1.474", "Zn 6.716 7.277 9.112", "Zn 12.315 7.699 6.648", "Zn 0.804 1.154 7.852", "Zn 4.762 10.818 0.889", "Zn 3.657 10.383 5.215", "Zn 9.776 2.786 11.816", "Zn 4.649 8.146 3.557", "Zn 8.010 3.364 1.166", "Zn 2.459 3.090 1.605", "Zn 6.334 9.552 11.075", "Zn 11.341 5.187 7.516", "Zn 10.933 12.339 3.838", "Zn 4.779 3.630 5.874", "Zn 9.399 6.665 1.877", "Zn 9.947 3.082 3.878", "Zn 7.959 0.899 3.625", "Zn 11.239 10.461 1.129", "Zn 2.752 12.077 9.708", "Zn 8.158 5.963 11.933", "Zn 10.490 0.920 6.539", "Zn 8.168 11.491 6.083", "Zn 12.374 7.484 1.719", "Zn 11.791 9.440 4.195", "O 0.562 4.820 7.776", "O 6.160 12.045 2.073", "O 7.825 6.694 5.378", "O 6.657 5.929 10.606", "O 2.843 6.782 8.700", "O 11.812 3.807 3.605", "O 12.852 11.192 4.345", "O 8.944 12.243 9.981", "O 9.910 2.869 1.738", "O 7.962 9.739 2.119", "O 11.777 1.813 7.660", "O 8.361 7.376 8.063", "O 1.958 12.378 11.704", "O 0.860 7.762 0.387", "O 6.317 7.066 2.829", "O 7.402 4.326 8.127", "O 9.835 2.124 9.993", "O 7.037 12.535 4.912", "O 11.802 12.020 10.825", "O 10.600 10.519 3.011", "O 3.861 9.001 7.450", "O 12.402 11.002 7.381", "O 0.965 9.706 11.255", "O 8.133 3.931 12.031", "O 5.762 2.296 6.964", "O 11.837 6.043 5.547", "O 5.285 9.478 2.285", "O 1.244 6.048 3.740", "O 10.980 8.909 5.833", "O 2.994 10.006 0.563", "O 4.599 5.075 12.262", "O 6.923 1.661 9.834", "O 4.436 2.014 4.620", "O 2.294 12.236 2.098", "O 1.208 9.114 8.779", "O 8.282 9.138 10.391", "O 5.365 8.214 10.110", "O 6.482 11.177 9.877", "O 11.851 0.573 2.367", "O 10.094 0.956 12.513", "O 8.937 5.227 3.301", "O 3.492 6.913 2.126", "O 3.542 6.921 4.781", "O 11.570 7.017 8.221", "O 7.216 0.402 12.658", "O 8.697 1.151 7.412", "O 9.794 10.038 8.307", "O 3.771 4.294 2.587", "O 2.737 9.338 3.821", "O 1.592 1.849 2.907", "O 12.678 6.569 10.918", "O 7.040 1.908 2.145", "O 9.111 12.787 2.373", "O 0.280 1.286 12.648", "O 11.310 9.082 10.521", "O 4.696 12.662 7.670", "O 11.276 8.655 0.340", "O 2.235 10.946 6.404", "O 0.297 8.569 3.164", "O 9.755 6.673 10.979", "O 9.514 4.888 6.515", "O 4.670 12.641 12.739", "O 8.309 2.497 4.683", "O 7.139 10.346 7.492", "O 1.023 3.549 5.353", "O 5.973 6.913 7.273", "O 8.265 7.453 0.448", "O 0.852 4.005 0.985", "O 1.901 4.435 10.725", "O 1.240 8.078 6.075", "O 3.446 4.717 6.601", "O 0.999 12.560 9.240", "O 2.924 2.536 12.392", "O 5.452 7.522 0.178", "O 6.667 4.548 1.956", "O 11.150 4.474 9.354", "O 11.162 6.069 1.502", "O 0.858 0.646 5.899", "O 0.218 11.024 1.021", "O 0.054 2.140 10.178", "O 9.684 10.940 12.681", "O 9.958 7.822 3.406", "O 3.212 7.296 11.385", "O 10.053 11.877 5.884", "O 10.918 1.369 4.703", "O 6.534 10.111 12.836", "O 4.070 0.669 10.314", "O 2.451 2.276 7.850", "O 6.091 4.438 4.674", "O 8.049 9.862 4.877", "O 3.782 10.544 9.834", "O 4.384 1.721 1.817", "O 4.350 12.026 4.442", "O 5.372 9.382 5.110", "O 11.334 4.032 12.111", "O 4.750 3.473 9.921"], "greatest_shear_stress_from_being_held_cubic_GPa": 0.6}, "network_in_r²SCAN": {"percent_of_atoms_by_their_number_of_bonds": {"In": {"4": 4, "5": 50, "6": 42, "7": 4}, "Ga": {"4": 62, "5": 33, "6": 4}, "Zn": {"4": 71, "5": 21, "6": 8}, "O": {"3": 44, "4": 56}}, "bonds'_quartiles_Å": {"In–O": [2.107, 2.158, 2.222], "Ga–O": [1.838, 1.87, 1.921], "Zn–O": [1.95, 2.006, 2.075]}, "percent_of_linked_polyhedra_that_share": {"a corner": 77, "an edge": 22, "a face": 1}, "radius_of_a_cell's_widest_void_to_the_nuclei_Å": 2.6, "Bragg_strength": 0.2, "percent_of_crystal-like_atoms": 6, "mean_Bader_charges_e": {"In": 1.94, "Ga": 1.94, "Zn": 1.32, "O": -1.3}}, "edge_states_in_HSE06": {"highest_filled": {"atoms_that_it_is_spread_over": 10, "percent_on": {"In": 1, "Ga": 2, "Zn": 14, "O": 83}}, "lowest_empty": {"atoms_that_it_is_spread_over": 135, "percent_on": {"In": 23, "Ga": 12, "Zn": 14, "O": 51}}}, "warnings_on_these_values": ["permittivities: soft_polar_mode"], "values": {"gap, in eV": {"r²SCAN": 1.25, "TASK": 2.19, "HSE06": 2.35, "HISS": 3.25, "DD-PBE0": 3.3, "DD-RSH-CAM": 4.09, "G₀W₀ on r²SCAN": 2.84}, "valence edge against a reference at the O atoms, in eV": {"r²SCAN": -10.07, "TASK": -10.56, "HSE06": -10.89, "HISS": -11.9, "DD-PBE0": -11.49, "DD-RSH-CAM": -12.31}, "conduction edge against a reference at the O atoms, in eV": {"r²SCAN": -8.82, "TASK": -8.36, "HSE06": -8.54, "HISS": -8.64, "DD-PBE0": -8.19, "DD-RSH-CAM": -8.22}, "electron's effective mass, in m₀": {"r²SCAN": 0.236, "TASK": 0.296, "HSE06": 0.263}, "optical permittivity ε∞": {"r²SCAN": 4.07, "DD-PBE0": 3.66}, "ions' part of the static permittivity": {"r²SCAN": 9.9}, "density, in g/cm³": {"r²SCAN": 5.89}, "mean In–O bond, in Å": {"r²SCAN": 2.185}, "mean Ga–O bond, in Å": {"r²SCAN": 1.895}, "mean Zn–O bond, in Å": {"r²SCAN": 2.03}, "mean number of bonds of In": {"r²SCAN": 5.46}, "mean number of bonds of Ga": {"r²SCAN": 4.42}, "mean number of bonds of Zn": {"r²SCAN": 4.38}, "mean number of bonds of O": {"r²SCAN": 3.56}}, "ageing_in_r²SCAN": {"trials": 419, "of_which_lowered_the_cell": 8, "lower_forms_taken": 5, "each_cell's_fall_in_energy_eV": [0.73], "like_trials_afterwards_at_random_sites": 24, "falls_of_over_0.04_eV_in_those": []}, "note_on_the_runs": "A run of the ageing, or of its test, holds dozens to hundreds of relaxations, of which only the longest gives the steps and atoms below. A figure in a warning there is one run's.", "run_times": ["anneals by molecular dynamics, and relaxations with a learned potential, and not DFT, 7 runs (168 atoms): 95 to 1,214 s each on one shared H100.", "r²SCAN relaxation of the atoms and the volume, in our DFT code, 2 runs (168 atoms): 8 to 9 s each on one H200.", "r²SCAN relaxations that age the cell, in our DFT code, 2 runs (167 to 169 atoms): 308 to 1,219 s each on one H200.", "permittivities by perturbation theory, in r²SCAN and then DD-PBE0, in our DFT code (168 atoms): 163 s on one H200.", "single points in r²SCAN, TASK, HSE06, HISS, DD-PBE0, DD-RSH-CAM, with the search for lower states, in our DFT code (168 atoms): 199 s on one H200.", "G₀W₀ on r²SCAN, in our DFT code (168 atoms): 37 s on one H200.", "effective masses by perturbation theory, in r²SCAN, TASK and HSE06, in our DFT code (168 atoms): 26 s on one H200.", "r²SCAN relaxations that test the cell's ageing, in our DFT code (167 atoms): 131 s on one H200."]}